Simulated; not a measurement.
{"formula": "Sc8RhGa3", "space_group": "P6_3mc", "property": "electric field gradients and quadrupole couplings", "method": {"name": "r²SCAN", "program": "dft", "known_error": "In our tests on 74 crystals, 83 quadrupole couplings of various elements lay typically 10% from the measured ones, and within 25% four times in five, though small ones can be far off."}, "notes": ["The gradients are for atoms at rest. Vzz is the tensor's principal value of largest size. A coupling is the size of eQVzz/h, for the isotope's tabulated quadrupole moment Q (Stone, IAEA, INDC(NDS)-0833, 2021). A site's number counts its element's sites in the structure's order."], "caution": "Some of these results are doubtful; see the notes after them.", "structure": {"cell": {"a": 9.429, "c": 6.371}, "sites": [["Sc", "2a", 0, 0, 0], ["Sc", "2b", "1/3", "2/3", 0.1203], ["Sc", "6c", 0.1711, 0.8289, 0.7733], ["Sc", "6c", 0.4715, 0.5285, 0.4825], ["Rh", "2b", "1/3", "2/3", 0.7159], ["Ga", "6c", 0.1642, 0.8358, 0.2379]], "relaxed_in": "r²SCAN", "starting_structure": "a guess, made by putting other elements into another crystal's structure, and relaxing or resizing it with learned potentials"}, "values": {"sites": {"Sc1": {"Vzz_1e21_V_per_m2": -2.98, "asymmetry": 0.0, "isotope": "45Sc", "quadrupole_coupling_size_MHz": 15.9, "highest_NQR_line_MHz": 3.4}, "Sc2": {"Vzz_1e21_V_per_m2": -2.08, "asymmetry": 0.0, "isotope": "45Sc", "quadrupole_coupling_size_MHz": 11.1, "highest_NQR_line_MHz": 2.37}, "Sc3": {"Vzz_1e21_V_per_m2": -2.74, "asymmetry": 0.76, "isotope": "45Sc", "quadrupole_coupling_size_MHz": 14.6, "highest_NQR_line_MHz": 2.93}, "Sc4": {"Vzz_1e21_V_per_m2": -3.47, "asymmetry": 0.39, "isotope": "45Sc", "quadrupole_coupling_size_MHz": 18.5, "highest_NQR_line_MHz": 3.89}, "Rh": {"Vzz_1e21_V_per_m2": 3.89, "asymmetry": 0.0}, "Ga": {"Vzz_1e21_V_per_m2": 3.77, "asymmetry": 0.29, "Vzz_axis": "towards a neighbouring Sc", "isotope": "69Ga", "quadrupole_coupling_size_MHz": 15.6, "highest_NQR_line_MHz": 7.91}}}, "ground_state": {"method": "r²SCAN", "program": "dft", "energy_above_hull_meV_per_atom": 0, "magnetic_order": "none"}, "notes_on_the_results": {"notes": ["By Löwdin's projections, Ga's p orbital along the axis of Vzz holds 0.96 electrons, and the two across it 1.03 each on average. These counts move charge from anions to cations, so they compare only between sites with like neighbours, and to about 0.03 electron. In our tests an imbalance of under 0.2 electron followed the gradient poorly.", "At Sc1, Sc2, Sc3, Sc4 and Rh, a coarser mesh of k-points may change the gradient by up to a quarter, or by 0.04 × 10²¹ V/m² where it is small.", "The remaining notes are on the crystal's structure and ground state.", "The ground state's bands, in r²SCAN, touch or overlap only slightly, and that functional can close a real gap."]}, "run_times": {"this_property": ["r²SCAN single point with electric field gradients, 2 runs (24 atoms): 25 s (216 k-points) and 50 s (490 k-points) on 16 vCPUs (AMD EPYC).", "r²SCAN single point (24 atoms, 216 k-points): 39 s on 16 vCPUs (AMD EPYC).", "Together these used 30 vCPU-minutes."]}}